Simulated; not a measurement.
{"film": "amorphous Ga–Zn oxide (Ga:Zn = 2:1)", "defect": "one added H", "series": "Added H atoms in amorphous Ga–Zn oxide (Ga:Zn = 2:1), from site to site", "method": "Plane-wave PAW DFT in our DFT code, at the one k-point (¼, ¼, ¼) and at the film's own fixed lattice. r²SCAN found the structures, with the middle of a smooth cutoff at 330 eV in the searches and then at 540 eV. HSE06, DD-PBE0 and HISS are single points at those structures, at 510 eV. DD-PBE0 has 1/ε∞ = 0.313 of exact exchange, by the film's calculated ε∞, and HISS is a double range-separated hybrid. An even number of electrons was relaxed without spin, and then tested for a lower magnetic state in r²SCAN, but in the hybrids only at saddles with a narrow gap. \"HSE06, relaxed\" is no single point, but has each structure converged again in HSE06. At each charge DFT relaxed starting structures about the site, and for a full shell that stayed there a learned potential proposed more. The lowest form at the site was taken, which needn't be the lowest in the cell. Where hops were searched, it then settled, step by step, into any lower minimum that it reaches with its electrons kept, either over less than 0.2 eV or, if that minimum is no hop away, by a way no higher than its lowest hop. Values are for the settled form unless they say otherwise. H was searched throughout one sphere, of radius 3.5 Å about an O, so its forms lie at different places. At +1 it's a hydroxyl. At −1 it was searched as H⁻ on metal, and separately as a hydroxyl beside two electrons that metals trap within 4.2 Å of the H, and a level takes the lower of those in each method unless it says otherwise. That second search mostly began by drawing two metals together as the O between them made way. It had no learned potential, hops or settling, so how fast its form arises is unknown, and charge 0 wasn't started from it. A hop moves an O or H by over 1.5 Å to another site, or changes what an H is bonded to. It keeps any trapped electrons at every minimum and saddle on its way, and in r²SCAN has a barrier back of at least 0.15 eV. Its barrier is r²SCAN's highest saddle over the start, with no zero-point energy or correction for images. Where it has several, those within 0.1 eV of that one were tested too, and some lower ones, as where its prefactor is large. Its rate adds the waiting time over any of them that lengthens the wait by a quarter or more in some method. An untested one may still be the slowest. A rate is along that one way, and counts no time in any minimum but the start. A hop's end may fall further. A single hop may be undone, so these aren't the activation energies of diffusion. Climbing-image nudged elastic bands (NEBs) ran towards the likeliest neighbouring minima. A saddle was sought at each hump, and any that converged was relaxed down both sides, until saddles, or NEBs with no hump, joined the two ends, or a few rounds had run. The lowest hops found are given, with each sort of end in turn. Rates are from harmonic transition-state theory with quantum modes and no thermal expansion, times Skodje and Truhlar's tunnelling factor for a parabolic barrier. A prefactor is one saddle's rate divided by exp(−barrier/kT), so it includes the zero-point energy, which the barrier leaves out. Every method's rate has r²SCAN's prefactor, in which any other mode within 15 cm⁻¹ of zero counts as 15. The modes are the whole cell's, at the lower cutoff. Structures and charges are r²SCAN's. In, Ga and Zn count as bonded to O within 2.65, 2.35 and 2.5 Å, and to H within 2.45, 2.2 and 2.25. A bond to O is broken or made if it passes that by 0.15 Å on both sides. Coordinates are in Å from the O, the vacant site, the H or the middle of two H.", "film's_making": "The film is modelled by 8 cubic, periodic and stoichiometric cells of 168 atoms, with no surface and no hydrogen of their own. A learned potential cooled each from a melt, at 10 K/ps from 1,900 to 700 K, at no pressure. r²SCAN relaxed the cells to zero pressure, though a cube keeps a shear stress of about 1 GPa, and aged them: it put a vacancy (neutral, and +2) or a proton at each O, or a hydride beside each metal atom, relaxed, undid that and relaxed again, and kept any form that was over 0.04 eV lower with no O–O or metal–metal bond. A wider search can still find lower ones. A sputtered or ALD film isn't made so, and its structure may differ.", "known_errors": "At 34 sites r²SCAN's search was repeated with twice the effort and another seed. Of their 50 lowest barriers, 37 stayed within 0.05 eV. The rest moved by a median of 24%, and three several-fold, mostly as the defect began in another form. At the full cutoff and with opposite finite differences, 12 hops' r²SCAN prefactors moved by 0.08 of a decade (root mean square; 20%), but the harmonic approximation itself wasn't tested. Converged again in cells eight times as large, in r²SCAN at the lower cutoff, 61 barriers moved by 0.10 eV (root mean square; 12% of their mean), and most where the defect rearranges the film widely. Nine more had saddles whose filled level lay over r²SCAN's conduction edge or within 0.3 eV of it, and at least four of those ionised. Even with their electrons kept at the defect, the nine fell by 25% on average (17% in HSE06 at those structures), and two by over 75%. At the same structures, 31 r²SCAN barriers differed in VASP by 0.05 eV (root mean square; 6%). Against the RPA at the same structures, 36 barriers of defects with H were on average 12% lower in r²SCAN, and 7 to 8% in HSE06 and DD-PBE0, while HISS's scattered by 12%. For 24 of bare vacancies, the root mean square difference was 5% in HSE06 and DD-PBE0, 10% in r²SCAN and 14% in HISS. ", "lab_check": "We found no measurement of single hops in a film, or of H⁻'s, so only H⁺'s long-range diffusion was tested. For H⁺ in crystalline In₂O₃, HSE06's diffusivity at 450 °C was 6 times the measured one, within our bar of 30 times, but its activation energy was 44% (0.21 eV) too high, which misses our bar of 25%. In amorphous InGaZnO₄, HSE06's diffusivity (a geometric mean of eight cells) was off from four measured ones by a factor of 12 (from the logarithms' root mean square), within the bar of 30, being about 12 times too low at 100 °C and 19 times too high at 400. Its activation energy was 54% (0.44 eV) over the slope through those four, which misses the bar of 25%, and the other methods' were 46 to 68% over. The search was widened after the first comparison, in which HSE06 had a factor of 14 and 61%. The four are from one study, by way of a later paper's figure, of films rich in H whose ratio we took to be 1:1:1, and don't lie on one line: deuterium's slope up to 200 °C is 0.89 eV, and H's from 300 °C is 1.29. In crystalline ZnO, where we set no bar as measured slopes disagree, HSE06's diffusivity at 300 °C was about 85 times two measured ones, which traps may lower. Models of films' anneals and transistors' drift that were built on like calculations have missed their tests against measurements.", "cell": {"atoms": "Ga48 Zn24 O96", "side_Å": 12.94, "film's_density_g/cm³": 5.08}, "site": "cell 8, site 160, an O that was chosen at random, apart from its cell's others", "charges": [{"charge": "+1", "start": {"hydrogen_is": "a hydroxyl", "hydrogen": [{"nearest_O_Å": 0.987, "next_O_Å": 1.62, "between_those_O_Å": 2.56, "nearest_O's_metals": "Ga at 1.85 Å (4 O), Ga at 2.09 Å (5 O)", "Bader_charge_e": 0.62}]}, "search": "29 relaxations at neighbouring places, 62 NEBs and 82 saddles", "hops": [{"hop": "the proton moves to another O", "saddles_on_the_way": 1, "at_the_highest": "a rearrangement on the way", "H_moves_Å": [1.55], "film's_change": {"furthest_move": "Zn by 1.40 Å", "move_over_0.5_Å": "3 Zn and 1 O", "bonds_broken": "2 Ga–O and 4 Zn–O", "bonds_made": "1 Ga–O and 4 Zn–O"}, "saddle": {"its_unstable_mode_moves_most": "H", "hydrogen": [{"nearest_O_Å": 0.974, "next_O_Å": 1.95, "between_those_O_Å": 2.45, "nearest_O's_metals": "Ga at 1.93 Å (4 O), Zn at 2.02 Å (4 O), Ga at 2.18 Å (5 O)", "Bader_charge_e": 0.62}], "atoms_within_3.5_Å_of_the_moving_H_xyz": "H 0.00 0.00 0.00; O 0.88 -0.23 0.35; O -0.21 1.93 -0.03; Ga 1.93 0.97 -0.73; Zn 0.75 -0.70 2.32; O -1.32 -1.46 1.78; O -1.92 -1.42 -1.23; Zn -0.98 -2.54 0.10; Ga -1.19 2.26 1.45; Ga 2.31 -1.84 0.02; O 0.82 -2.81 -0.57; O 1.29 1.86 -2.21; O 2.91 -0.54 -1.21; O 0.28 -0.96 -3.12; Ga 0.15 3.09 -1.40; O 2.53 -1.39 1.86", "imaginary_wavenumber_cm⁻¹": 107}, "end": {"hydrogen_is": "a hydroxyl", "hydrogen": [{"nearest_O_Å": 0.975, "next_O_Å": 2.15, "between_those_O_Å": 3.1, "nearest_O's_metals": "Ga at 1.97 Å (5 O), Zn at 2.05 Å (4 O), Ga at 2.13 Å (5 O)", "Bader_charge_e": 0.61}]}, "end_over_the_start_eV": {"r²SCAN": 0.23, "HSE06": 0.36, "DD-PBE0": 0.35, "HISS": 0.38, "HSE06, relaxed": 0.36}, "barrier_eV": {"r²SCAN": 0.47, "HSE06": 0.53, "DD-PBE0": 0.53, "HISS": 0.55, "HSE06, relaxed": 0.54}, "barrier's_range_across_methods": {"eV": 0.08, "percent_of_their_mean": 16}, "zero-point_change_eV": -0.03, "rates": {"100 °C": {"prefactor_THz": 26.0, "log10_of_the_rate_per_second": {"r²SCAN": 7.1, "HSE06": 6.2, "DD-PBE0": 6.3, "HISS": 6.0, "HSE06, relaxed": 6.1}, "range_in_decades": 1.1, "H's_rate_over_D's": 1.0}, "250 °C": {"prefactor_THz": 25.0, "log10_of_the_rate_per_second": {"r²SCAN": 8.9, "HSE06": 8.3, "DD-PBE0": 8.3, "HISS": 8.1, "HSE06, relaxed": 8.2}, "range_in_decades": 0.8, "H's_rate_over_D's": 1.0}, "400 °C": {"prefactor_THz": 26.0, "log10_of_the_rate_per_second": {"r²SCAN": 9.9, "HSE06": 9.4, "DD-PBE0": 9.5, "HISS": 9.3, "HSE06, relaxed": 9.4}, "range_in_decades": 0.6, "H's_rate_over_D's": 1.0}}}, {"hop": "the proton moves to another O", "saddles_on_the_way": 3, "H_moves_Å": [2.95], "film's_change": {"furthest_move": "O by 1.30 Å", "move_over_0.5_Å": "4 O, 1 Ga and 1 Zn", "bonds_broken": "2 Ga–O and 2 Zn–O", "bonds_made": "1 Ga–O and 2 Zn–O"}, "saddle": {"its_unstable_mode_moves_most": "H", "hydrogen": [{"nearest_O_Å": 1.058, "next_O_Å": 1.38, "between_those_O_Å": 2.34, "nearest_O's_metals": "Ga at 1.92 Å (4 O), Ga at 2.08 Å (5 O), Zn at 2.25 Å (4 O)", "Bader_charge_e": 0.62}], "atoms_within_3.5_Å_of_the_moving_H_xyz": "H 0.00 0.00 0.00; O 0.78 -0.68 -0.22; O -1.29 0.16 0.45; Ga -0.21 -1.89 0.89; Zn 1.62 0.32 1.62; Ga 0.98 -0.21 -2.24; Ga -2.10 0.16 -1.26; O 0.56 -1.07 2.36; O -0.83 -0.02 -2.57; O 0.78 2.00 1.83; O 2.33 0.81 -1.48; Ga -1.81 1.12 1.98; O -1.85 -2.53 1.35; O 0.97 -3.30 0.14", "imaginary_wavenumber_cm⁻¹": 90}, "end": {"hydrogen_is": "a hydroxyl", "hydrogen": [{"nearest_O_Å": 0.996, "next_O_Å": 1.55, "between_those_O_Å": 2.49, "nearest_O's_metals": "Ga at 1.91 Å (4 O), Ga at 1.92 Å (4 O)", "Bader_charge_e": 0.62}]}, "end_over_the_start_eV": {"r²SCAN": 0.58, "HSE06": 0.62, "DD-PBE0": 0.6, "HISS": 0.59, "HSE06, relaxed": 0.62}, "barrier_eV": {"r²SCAN": 0.82, "HSE06": 0.87, "DD-PBE0": 0.85, "HISS": 0.85, "HSE06, relaxed": 0.87}, "barrier's_range_across_methods": {"eV": 0.05, "percent_of_their_mean": 6}, "zero-point_change_eV": -0.03, "other_saddles_that_slow_it": [{"over_r²SCAN's_highest_eV": {"r²SCAN": -0.01, "HSE06": -0.02, "DD-PBE0": -0.05, "HISS": -0.11}, "imaginary_wavenumber_cm⁻¹": 60, "zero-point_change_eV": 0.04, "prefactor_THz": {"100 °C": 0.41, "250 °C": 0.56, "400 °C": 0.65}}, {"over_r²SCAN's_highest_eV": {"r²SCAN": -0.05, "HSE06": -0.08, "DD-PBE0": -0.08, "HISS": -0.1}, "imaginary_wavenumber_cm⁻¹": 127, "zero-point_change_eV": 0.02, "prefactor_THz": {"100 °C": 1.0, "250 °C": 1.2, "400 °C": 1.4}}], "rates": {"100 °C": {"prefactor_THz": 2.9, "log10_of_the_rate_per_second": {"r²SCAN": 0.6, "HSE06": 0.0, "DD-PBE0": 0.5, "HISS": 0.8, "HSE06, relaxed": 0.0}, "range_in_decades": 0.8, "H's_rate_over_D's": 1.0}, "250 °C": {"prefactor_THz": 2.1, "log10_of_the_rate_per_second": {"r²SCAN": 3.8, "HSE06": 3.4, "DD-PBE0": 3.7, "HISS": 3.9, "HSE06, relaxed": 3.4}, "range_in_decades": 0.5, "H's_rate_over_D's": 1.0}, "400 °C": {"prefactor_THz": 1.8, "log10_of_the_rate_per_second": {"r²SCAN": 5.6, "HSE06": 5.2, "DD-PBE0": 5.5, "HISS": 5.6, "HSE06, relaxed": 5.2}, "range_in_decades": 0.4, "H's_rate_over_D's": 1.0}}, "notes": ["Its rates, and H's over D's (in r²SCAN), count the other saddles given too, while the barrier and the prefactor beside them are those of r²SCAN's highest alone. A height over it is from single points at both saddles, as the search left them, with spin tested only at a narrow gap. Relaxed HSE06 takes HSE06's."]}, {"hop": "the proton moves to another O", "saddles_on_the_way": 2, "at_the_highest": "a rearrangement on the way", "H_moves_Å": [3.99], "film's_change": {"furthest_move": "Zn by 1.08 Å", "move_over_0.5_Å": "4 Zn and 2 O", "bonds_broken": "1 Ga–O and 5 Zn–O", "bonds_made": "1 Ga–O and 4 Zn–O"}, "saddle": {"its_unstable_mode_moves_most": "Zn", "hydrogen": [{"nearest_O_Å": 0.99, "next_O_Å": 1.67, "between_those_O_Å": 2.42, "nearest_O's_metals": "Zn at 1.92 Å (3 O), Ga at 1.94 Å (5 O)", "Bader_charge_e": 0.61}], "atoms_within_3.5_Å_of_the_moving_H_xyz": "H 0.00 0.00 0.00; O -0.80 0.18 -0.55; O 0.68 -1.46 0.44; Zn -1.94 -0.54 0.81; Ga 0.35 -1.70 -1.40; Ga -0.33 1.19 -2.14; O 0.72 -0.34 -2.65; Ga 2.41 -1.12 0.98; O 1.18 2.19 -1.56; O -1.96 0.29 2.46; O 3.15 -0.28 -0.57; Ga 2.84 1.57 -0.91; O -2.03 2.09 -1.68; O -1.19 -2.60 -1.98", "imaginary_wavenumber_cm⁻¹": 56}, "end": {"hydrogen_is": "a hydroxyl", "hydrogen": [{"nearest_O_Å": 0.964, "next_O_Å": 2.28, "between_those_O_Å": 2.56, "nearest_O's_metals": "Ga at 1.88 Å (4 O), Ga at 2.08 Å (5 O)", "Bader_charge_e": 0.58}]}, "end_over_the_start_eV": {"r²SCAN": 0.55, "HSE06": 0.69, "DD-PBE0": 0.65, "HISS": 0.61, "HSE06, relaxed": 0.68}, "barrier_eV": {"r²SCAN": 1.12, "HSE06": 1.21, "DD-PBE0": 1.2, "HISS": 1.24, "HSE06, relaxed": 1.21}, "barrier's_range_across_methods": {"eV": 0.12, "percent_of_their_mean": 10}, "zero-point_change_eV": -0.02, "rates": {"100 °C": {"prefactor_THz": 24.0, "log10_of_the_rate_per_second": {"r²SCAN": -1.7, "HSE06": -3.0, "DD-PBE0": -2.9, "HISS": -3.3, "HSE06, relaxed": -3.0}, "range_in_decades": 1.6, "H's_rate_over_D's": 1.0}, "250 °C": {"prefactor_THz": 23.0, "log10_of_the_rate_per_second": {"r²SCAN": 2.6, "HSE06": 1.7, "DD-PBE0": 1.8, "HISS": 1.4, "HSE06, relaxed": 1.7}, "range_in_decades": 1.1, "H's_rate_over_D's": 1.0}, "400 °C": {"prefactor_THz": 23.0, "log10_of_the_rate_per_second": {"r²SCAN": 5.0, "HSE06": 4.3, "DD-PBE0": 4.4, "HISS": 4.1, "HSE06, relaxed": 4.3}, "range_in_decades": 0.9, "H's_rate_over_D's": 1.0}}}], "notes": ["It also shifts to and from a neighbouring place, over less than 0.2 eV and with too low a barrier back to count as a hop."]}, {"charge": "−1", "start": {"hydrogen_is": "H on metal", "hydrogen": [{"nearest_O_Å": 2.379, "its_metals": "Ga at 1.61 Å (4 O), Zn at 2.11 Å (4 O)", "Bader_charge_e": -0.46}]}, "search": "22 relaxations at neighbouring places, 23 NEBs and 25 saddles", "ionising": "It can give electrons to the conduction band, as it becomes a hydroxyl. In r²SCAN the lowest such way found has its top 1.20 eV over the start. That is only an upper bound, and has no rate, since the band lies well over its true edge at this k-point.", "hops": [{"hop": "H moves among the metals", "saddles_on_the_way": 3, "H_moves_Å": [3.39], "film's_change": {"furthest_move": "Ga by 1.07 Å", "move_over_0.5_Å": "1 Ga, 1 Zn and 4 O", "bonds_broken": "2 Ga–O and 1 Zn–O", "bonds_made": "3 Ga–O and 2 Zn–O"}, "saddle": {"its_unstable_mode_moves_most": "H", "hydrogen": [{"nearest_O_Å": 2.438, "its_metals": "Ga at 1.58 Å (4 O)", "Bader_charge_e": -0.41}], "atoms_within_3.5_Å_of_the_moving_H_xyz": "H 0.00 0.00 0.00; Ga 1.10 1.14 0.06; O 2.34 -0.47 -0.51; O -1.96 0.96 1.31; O 0.20 2.21 -1.26; O -0.06 -1.48 2.20; O 0.76 2.02 1.73; Ga 1.89 -2.19 -0.12; Zn 0.42 0.93 -2.78; Ga -1.78 -0.54 2.36; O 0.29 -3.08 -0.27; Ga -1.00 2.45 1.81; Ga -0.73 -2.90 1.25; O -2.33 -1.96 1.12; O 2.82 2.00 -0.04", "imaginary_wavenumber_cm⁻¹": 55}, "end": {"hydrogen_is": "H on metal", "hydrogen": [{"nearest_O_Å": 2.382, "its_metals": "Ga at 1.75 Å (4 O), Zn at 1.75 Å (4 O)", "Bader_charge_e": -0.45}]}, "end_over_the_start_eV": {"r²SCAN": 0.34, "HSE06": 0.37, "DD-PBE0": 0.37, "HISS": 0.35, "HSE06, relaxed": 0.37}, "barrier_eV": {"r²SCAN": 0.51, "HSE06": 0.52, "DD-PBE0": 0.52, "HISS": 0.48, "HSE06, relaxed": 0.52}, "barrier's_range_across_methods": {"eV": 0.04, "percent_of_their_mean": 8}, "zero-point_change_eV": 0.0, "rates": {"100 °C": {"prefactor_THz": 14.0, "log10_of_the_rate_per_second": {"r²SCAN": 6.2, "HSE06": 6.1, "DD-PBE0": 6.2, "HISS": 6.6, "HSE06, relaxed": 6.1}, "range_in_decades": 0.5, "H's_rate_over_D's": 1.0}, "250 °C": {"prefactor_THz": 16.0, "log10_of_the_rate_per_second": {"r²SCAN": 8.3, "HSE06": 8.2, "DD-PBE0": 8.2, "HISS": 8.5, "HSE06, relaxed": 8.2}, "range_in_decades": 0.4, "H's_rate_over_D's": 1.0}, "400 °C": {"prefactor_THz": 17.0, "log10_of_the_rate_per_second": {"r²SCAN": 9.4, "HSE06": 9.3, "DD-PBE0": 9.3, "HISS": 9.6, "HSE06, relaxed": 9.3}, "range_in_decades": 0.3, "H's_rate_over_D's": 1.0}}}, {"hop": "H moves among the metals", "saddles_on_the_way": 5, "H_moves_Å": [2.05], "film's_change": {"furthest_move": "Ga by 1.08 Å", "move_over_0.5_Å": "2 Ga, 1 Zn and 4 O", "bonds_broken": "3 Ga–O and 2 Zn–O", "bonds_made": "2 Ga–O and 3 Zn–O"}, "saddle": {"its_unstable_mode_moves_most": "H", "hydrogen": [{"nearest_O_Å": 2.272, "its_metals": "Ga at 1.64 Å (4 O)", "Bader_charge_e": -0.47}], "atoms_within_3.5_Å_of_the_moving_H_xyz": "H 0.00 0.00 0.00; Ga -1.41 -0.82 0.20; Ga 0.86 1.05 -1.73; O 0.46 2.20 -0.30; Zn 1.60 1.32 1.05; O -0.13 -2.32 0.22; O -2.33 0.69 -0.59; Ga -1.38 2.27 -0.21; O 1.65 -0.63 -2.15; O -1.80 -1.15 2.08; O 3.07 0.10 0.58; O 0.75 1.21 2.79; Zn 0.21 -2.48 2.09; O -0.42 1.36 -3.01; O -1.96 2.30 1.54; O -2.48 -2.17 -0.85", "imaginary_wavenumber_cm⁻¹": 176}, "end": {"hydrogen_is": "H on metal", "hydrogen": [{"nearest_O_Å": 2.424, "its_metals": "Ga at 1.69 Å (4 O), Zn at 1.80 Å (4 O)", "Bader_charge_e": -0.48}]}, "end_over_the_start_eV": {"r²SCAN": 0.32, "HSE06": 0.41, "DD-PBE0": 0.5, "HISS": 0.57, "HSE06, relaxed": 0.41}, "barrier_eV": {"r²SCAN": 0.58, "HSE06": 0.63, "DD-PBE0": 0.74, "HISS": 0.83, "HSE06, relaxed": 0.63}, "barrier's_range_across_methods": {"eV": 0.25, "percent_of_their_mean": 37}, "zero-point_change_eV": -0.08, "other_saddles_that_slow_it": [{"over_r²SCAN's_highest_eV": {"r²SCAN": -0.05, "HSE06": -0.07, "DD-PBE0": -0.07, "HISS": -0.08}, "imaginary_wavenumber_cm⁻¹": 94, "zero-point_change_eV": -0.07, "prefactor_THz": {"100 °C": 42.0, "250 °C": 31.0, "400 °C": 27.0}}, {"over_r²SCAN's_highest_eV": {"r²SCAN": -0.11, "HSE06": -0.12, "DD-PBE0": -0.14, "HISS": -0.15}, "imaginary_wavenumber_cm⁻¹": 77, "zero-point_change_eV": -0.05, "prefactor_THz": {"100 °C": 17.0, "250 °C": 14.0, "400 °C": 13.0}}], "rates": {"100 °C": {"prefactor_THz": 120.0, "log10_of_the_rate_per_second": {"r²SCAN": 6.0, "HSE06": 5.3, "DD-PBE0": 3.9, "HISS": 2.7, "HSE06, relaxed": 5.4}, "range_in_decades": 3.3, "H's_rate_over_D's": 1.2}, "250 °C": {"prefactor_THz": 80.0, "log10_of_the_rate_per_second": {"r²SCAN": 7.9, "HSE06": 7.5, "DD-PBE0": 6.5, "HISS": 5.6, "HSE06, relaxed": 7.5}, "range_in_decades": 2.3, "H's_rate_over_D's": 1.1}, "400 °C": {"prefactor_THz": 67.0, "log10_of_the_rate_per_second": {"r²SCAN": 9.0, "HSE06": 8.7, "DD-PBE0": 7.9, "HISS": 7.3, "HSE06, relaxed": 8.7}, "range_in_decades": 1.8, "H's_rate_over_D's": 1.1}}, "notes": ["Its rates, and H's over D's (in r²SCAN), count the other saddles given too, while the barrier and the prefactor beside them are those of r²SCAN's highest alone. A height over it is from single points at both saddles, as the search left them, with spin tested only at a narrow gap. Relaxed HSE06 takes HSE06's."]}]}], "note_on_the_runs": "A run of rough relaxations has up to four, with the time of all and the steps of the longest.", "run_times": ["rough r²SCAN relaxations of a search, in our DFT code, 15 runs (169 atoms): 145 to 2,227 s each on 4 vCPUs (AMD EPYC, Intel Xeon).", "rough r²SCAN bands, with their saddles and descents, in our DFT code, 57 runs (169 atoms): 231 to 4,679 s each on 4 vCPUs (AMD EPYC, Intel Xeon).", "rough r²SCAN bands, with their saddles and descents, in our DFT code, 24 runs (169 atoms): 252 to 3,815 s each on 8 vCPUs (AMD EPYC, Intel Xeon).", "rough r²SCAN bands, with their saddles and descents, in our DFT code, 4 runs (169 atoms): 24 to 38 s each on one H100.", "r²SCAN saddle search and single point, in our DFT code, 6 runs (169 atoms): 13 to 15 s each on one H100.", "single points in HSE06, DD-PBE0, HISS, with the search for lower states, in our DFT code, 10 runs (169 atoms): 37 to 51 s each on one H100.", "HSE06 saddle search and single point, in our DFT code, 5 runs (169 atoms): 27 to 32 s each on one H100.", "r²SCAN relaxation and single point, in our DFT code, 5 runs (169 atoms): 12 to 17 s each on one H100.", "HSE06 relaxation and single point, in our DFT code, 5 runs (169 atoms): 22 to 28 s each on one H100.", "the whole cell's rough r²SCAN force constants, by finite differences, in our DFT code, 12 runs (169 atoms): 162 to 225 s each on one H100.", "single points in r²SCAN, HSE06, DD-PBE0, HISS, with the search for lower states, in our DFT code, 8 runs (169 atoms): 40 to 64 s each on one H100."]}